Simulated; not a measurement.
{"formula": "Mg2NH", "space_group": "I4_1/amd", "property": "refractive index and optical absorption", "method": {"name": "r²SCAN by independent particles, moved to HSE06's gap, without excitons, local fields, phonons or spin–orbit coupling", "program": "dft", "known_error": "In our tests on 54 crystals with direct gaps over 1.2 eV, it missed the refractive index measured below the gap by 3% on average, while Abbe numbers were about a quarter too high, and absorption near the edge was often only half the measured."}, "notes": ["The onsets share the error of HSE06's gap. In our tests on 150 semiconductors to which it gave 1 to 4 eV, HSE06 missed the measured gap by 0.3 eV on average, and was up to about 1 eV too narrow in ionic ones.", "Coordinates of k are in the reciprocal axes of the conventional cell.", "The remaining notes are on the crystal's structure and ground state.", "The gap in r²SCAN is typically 20 to 30% too narrow, by our tests."], "caution": "The crystal's structure or ground state is in some doubt; see the notes after the results.", "structure": {"origin_choice": 2, "cell": {"a": 4.16, "c": 9.886}, "sites": [["Mg", "8e", 0, 0.25, 0.0908], ["N", "4a", 0, 0.75, 0.125], ["H", "4b", 0, 0.25, 0.375]], "relaxed_in": "r²SCAN", "starting_structure": "a guess, made by putting other elements into another crystal's structure, and relaxing or resizing it with learned potentials"}, "values": {"refractive_index_at_long_wavelengths": 2.11, "electronic_permittivity": 4.47, "refractive_index_at_589_nm": 2.2, "refractive_index_at_589_nm_by_polarisation": {"across c": 2.21, "along c": 2.17}, "birefringence_at_long_wavelengths": 0.04, "birefringence_at_589_nm": 0.043, "abbe_number": 18, "onset_of_direct_absorption_at_1_per_μm_eV": 3.73, "onset_above_band_gap_eV": 0.01, "onset_of_direct_absorption_at_10_per_μm_eV": 4.15, "direct_absorption_at_589_nm_per_μm": 0, "efficiency_of_an_ideal_solar_cell_0.5_μm_thick_by_direct_absorption_percent": 0.4}, "ground_state": {"method": "r²SCAN", "program": "dft", "energy_above_hull_meV_per_atom": 0, "magnetic_order": "none"}, "notes_on_the_results": {"notes": ["Every transition is moved up by 0.49 eV, which makes the least direct gap 3.72 eV, as in HSE06. That is also its band gap.", "The transition across r²SCAN's least direct gap, at a point near k = (0.52, 0, 0.01), is allowed: its Kane energy 2|p|²/m is 2.09 eV, as a mean over polarisations (3.1 across c and 0.00 along c).", "Some polarisation reaches 1 per μm at 3.72 eV, and at 3.97 eV all of them do, a spread of 0.25 eV. By axis, it is first reached at 3.72 eV across c and 3.97 eV along c.", "Up to 11 eV, the mean ε₂, smoothed by 0.1 eV, has a peak of 7.5 at 6.0 eV.", "The remaining notes are on the crystal's structure and ground state.", "Learned potentials relaxed some other structures of this formula and put them higher, and DFT didn't calculate them, so one may still be lower."]}, "run_times": {"this_property": ["HSE06 single point with band energies (8 atoms, 75 k-points, bands at 6 k-points): 6 s on 16 vCPUs (AMD EPYC).", "r²SCAN single point with independent-particle optics (8 atoms, 200 k-points, 100-point k-mesh for the optics, 47 bands, k·p interpolation between the k-points): 20 s on 4 vCPUs (Intel Xeon).", "r²SCAN single point with independent-particle optics (8 atoms, 200 k-points, 1 k-point for the optics, 13 empty bands): 5 s on 4 vCPUs (Intel Xeon).", "Together these used 3.3 vCPU-minutes."]}}